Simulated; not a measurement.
{"material": "amorphous Ge₁₀Se₇₆S₁₄", "nominal_atomic_percent": {"Ge": 10.0, "S": 14.0, "Se": 76.0}, "how_its_cells_were_made": "A learned potential (a NEP) cooled 6 melts of about 100 atoms (starting temperature 1200 K) at 0.7 K/ps, under 0.3 GPa, and another, PET-MAD, annealed them. VASP, in r²SCAN+rVV10 without spin, then relaxed each glass's atoms and volume at 0 K. The melts were cooled under a load, which was chosen to bring six trial glasses near their measured densities. So fast a quench leaves more disorder than a real glass has, and the composition may really crystallise or unmix.", "cell": "Number 6 of 6. One cell's values scatter about the glass's.", "atoms_in_the_cell": {"Ge": 10, "S": 14, "Se": 76}, "structure": {"method": "A learned potential's quench, last relaxed in r²SCAN+rVV10 by our DFT code.", "cubic_cell_side_angstrom": 14.349, "positions_angstrom": {"Ge": [[13.85, 3.32, 4.94], [2.17, 14.01, 8.88], [9.26, 10.1, 6.07], [10.0, 11.96, 9.03], [9.31, 4.95, 9.7], [10.49, 8.5, 3.35], [10.53, 2.68, 4.2], [4.98, 13.56, 10.9], [8.0, 9.67, 13.18], [8.8, 1.74, 1.13]], "S": [[4.9, 7.78, 9.7], [0.81, 8.69, 9.67], [3.66, 5.99, 6.53], [7.56, 5.29, 8.31], [1.99, 5.77, 0.95], [6.84, 3.48, 8.99], [4.33, 3.47, 12.53], [8.62, 7.93, 6.02], [1.49, 4.82, 10.96], [6.95, 2.8, 0.52], [10.28, 10.59, 4.14], [2.28, 13.03, 6.85], [5.37, 1.17, 3.02], [7.2, 13.59, 11.29]], "Se": [[1.18, 6.11, 3.02], [4.45, 11.75, 9.43], [6.13, 10.39, 11.93], [3.96, 1.04, 9.74], [1.65, 3.89, 8.95], [5.07, 0.02, 4.73], [3.69, 8.84, 8.16], [6.7, 8.91, 10.14], [5.98, 3.55, 5.28], [7.14, 4.64, 1.79], [3.22, 2.09, 2.45], [0.8, 10.66, 1.48], [0.94, 8.34, 6.07], [13.97, 9.98, 12.58], [13.96, 1.01, 1.24], [9.49, 0.68, 13.45], [3.84, 13.02, 12.94], [13.2, 7.69, 12.99], [12.65, 4.47, 6.65], [2.11, 3.33, 12.46], [12.97, 7.67, 0.93], [2.22, 12.0, 10.2], [10.34, 3.38, 1.91], [1.89, 1.08, 3.97], [0.05, 7.41, 8.09], [5.18, 1.79, 6.54], [10.7, 4.78, 5.37], [13.06, 11.19, 2.36], [4.91, 5.43, 13.34], [10.95, 6.65, 9.58], [12.31, 7.5, 4.48], [8.63, 0.03, 2.79], [13.52, 9.5, 5.11], [7.5, 7.52, 14.08], [8.41, 7.47, 3.87], [13.15, 2.92, 13.2], [3.07, 10.42, 3.95], [3.88, 8.47, 2.83], [3.88, 8.84, 0.54], [0.22, 13.22, 5.98], [10.69, 8.44, 1.01], [12.04, 12.23, 0.47], [8.63, 1.36, 4.74], [10.46, 11.71, 11.36], [10.22, 2.82, 9.09], [5.19, 8.75, 6.3], [4.89, 5.21, 1.36], [7.98, 12.09, 6.16], [1.02, 14.04, 0.01], [13.84, 4.42, 2.83], [9.96, 9.45, 11.81], [5.03, 10.81, 5.25], [4.04, 4.72, 4.69], [8.25, 4.64, 11.83], [8.22, 2.05, 8.04], [1.85, 7.68, 14.25], [12.09, 4.82, 12.41], [6.13, 11.63, 1.2], [12.48, 1.42, 4.55], [2.04, 12.65, 1.66], [3.78, 4.7, 8.26], [10.53, 9.86, 8.04], [1.53, 2.53, 5.86], [0.11, 0.8, 9.01], [12.91, 11.99, 7.05], [13.47, 10.07, 10.33], [12.81, 5.33, 10.15], [9.3, 6.19, 13.26], [7.84, 1.32, 11.85], [14.21, 14.32, 11.25], [12.31, 0.99, 12.02], [11.74, 14.31, 1.36], [8.37, 11.25, 0.58], [7.74, 12.54, 8.48], [11.49, 13.63, 8.26], [5.4, 13.64, 0.23]]}}, "density": {"method": "The volume that VASP's r²SCAN+rVV10 gave after the learned potential's quench.", "known_error": "It was about 4% under the measured density in 32 chalcogenide glasses and films.", "g_per_cm3": 4.03}, "thermal_conductivity": {"method": "Calculated by the harmonic theory of Allen and Feldman, in r²SCAN+rVV10 without spin, by our plane-wave PAW DFT code. That relaxed the cell's atoms again at its volume, to 0.003 eV/Å, and found its force constants by perturbation theory, at 300 eV and Γ. They were interpolated to 4×4×4 wavevectors, with the long-ranged forces of the Born charges. A mode's diffusivity sums its couplings to the others by the heat flux, and we gave that sum's delta function a Gaussian's standard deviation of 0.38 meV, which is four spacings of the lower half of the modes. The modes have Bose–Einstein statistics, and the structure is frozen at every temperature. Anharmonicity, the long free paths of sound waves, any electrons' heat and a film's interfaces are left out.", "known_error": "It usually reads low, and it failed its check on changes. For about 35 chalcogenide glasses and films at room temperature, it gave a median of about 0.75 of the measured value, and 0.6 to 1.15 for eight in ten. Most bulk selenides read about 0.7, as did Ge₂Sb₂Te₅, the best-measured film, while one laboratory's films and two Te-rich glasses mostly read high. It followed the changes among bulk Ge–Ga–Se glasses, but among like tellurides it did worse than assuming none. Other temperatures are unchecked, and many such glasses soften or crystallise below 600 K.", "at_300_k_w_per_m_k": 0.131, "along_x_y_and_z_at_300_k_w_per_m_k": [0.154, 0.105, 0.133], "by_temperature_w_per_m_k": {"100 K": 0.122, "150 K": 0.127, "200 K": 0.129, "250 K": 0.13, "300 K": 0.131, "400 K": 0.131, "500 K": 0.132, "600 K": 0.132}}, "dielectric_response": {"method": "Perturbation theory in r²SCAN+rVV10 by our DFT code, on one shifted k-point, with the ions' part from the harmonic modes at Γ. One soft mode can dominate that part in a cell.", "known_error": "These weren't checked against measurements, and defect levels in a quenched cell's gap can inflate them. In 99 chalcogenide cells the electronic constant was a median 6% above that of a method in VASP, and the static one 9%.", "electronic_dielectric_constant": 6.95, "static_dielectric_constant": 8.59, "mean_born_charges_e": {"Ge": 2.41, "S": -0.55, "Se": -0.22}}, "run_times": ["r²SCAN+rVV10 relaxation, perturbation theory with a field and Allen–Feldman sums in our DFT code (100 atoms): 961 s on 16 vCPUs (AMD EPYC)."]}